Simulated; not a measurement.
{"formula": "C10H6N2O4", "space_group": "P-1", "property": "point defect", "of": {"defect": "C vacancy", "site": ["C", "2i", 0.0602, 0.3358, 0.177]}, "method": {"name": "HSE06 supercell at one k-point, with the atoms held where r²SCAN+rVV10 left them after a search in PBEsol, and corrected for its size", "program": "VASP 6.6.1, with our DFT code for the band gap and the permittivities, and pydefect 0.10.1 for the correction"}, "notes": ["VASP then ran HSE06 on one of the defect's structures and on the perfect cell, with the atoms held. Those are the states that were stable in r²SCAN or might become so, and the hybrid hasn't tested any other charge. The valence-band top is the perfect cell's highest level, moved by r²SCAN's step from its k-point to the true top, and the gap of 2.8 eV is HSE06's by our DFT code.", "Only the nearest neighbours are listed, so longer bonds may be left out.", "The remaining notes are on the crystal's structure and ground state.", "In a crystal of molecules, the gap in r²SCAN+rVV10 was typically 35 to 45% narrower than by G₀W₀ in our tests."], "caution": "Some of these results are doubtful; see the notes after them.", "values": {"host_band_gap_eV": 2.84, "stable_charges": [0], "transition_levels": []}, "structure": {"cell": {"a": 7.494, "b": 7.036, "c": 9.085, "alpha": 111.64, "beta": 104.01, "gamma": 91.12}, "sites": [["C", "2i", 0.0243, 0.192, 0.2433], ["C", "2i", 0.0602, 0.3358, 0.177], ["C", "2i", 0.0997, 0.2274, 0.4065], ["C", "2i", 0.1722, 0.5161, 0.2766], ["C", "2i", 0.2165, 0.4107, 0.5133], ["C", "2i", 0.2526, 0.5579, 0.4452], ["C", "2i", 0.3006, 0.468, 0.6851], ["C", "2i", 0.3696, 0.7424, 0.5438], ["C", "2i", 0.417, 0.6471, 0.7798], ["C", "2i", 0.4511, 0.7816, 0.7063], ["H", "2i", 0.0009, 0.6967, 0.952], ["H", "2i", 0.0692, 0.1127, 0.4519], ["H", "2i", 0.0653, 0.95, 0.8345], ["H", "2i", 0.2041, 0.6288, 0.2285], ["H", "2i", 0.3965, 0.8512, 0.4907], ["H", "2i", 0.4818, 0.6819, 0.908], ["O", "2i", 0.2071, 0.159, 0.6979], ["O", "2i", 0.293, 0.4278, 0.9242], ["O", "2i", 0.3349, 0.0112, 0.0551], ["O", "2i", 0.4021, 0.9061, 0.2556], ["N", "2i", 0.2648, 0.3424, 0.7747], ["N", "2i", 0.4203, 0.0322, 0.1943]], "relaxed_in": "r²SCAN+rVV10", "starting_structure": "a measured one from the Crystallography Open Database"}, "ground_state": {"method": "r²SCAN+rVV10", "program": "our DFT code", "energy_above_hull_meV_per_atom": 511, "magnetic_order": "none"}, "notes_on_the_results": {"notes": ["Charges from +2 to −2 were calculated, in a supercell of 88 atoms whose images lie 9.2 Å apart. There, at one mean-value k-point, away from Γ, VASP relaxed nine defect structures with PBEsol, and then, with r²SCAN+rVV10, the best at each charge that the defect held. A relaxation stops, often at its first step in the second functional, once it is predicted to gain under 4 meV more in the first or 8 meV in the second, and that gain is counted. One that runs out of steps may have up to 50 meV left. The size correction (after Kumagai and Oba) uses a static permittivity of 2.7 to 4.7 by axis. Of two sites it is on the one that is lowest at a charge of 0, by 1.43 eV in PBEsol. Its other charges were started only there, and on another site its levels may differ. Of the ten sites that C has, only three were calculated.", "The defect is neutral at every Fermi level, with no level found in the gap. No positive state was found to be stable in the gap. No negative state was found to be stable in the gap.", "Counting from the valence-band top, the study from r²SCAN+rVV10's energies, in the same gap, has no level in the gap.", "At a charge of 0, one H atom nearby moves 2.2 Å, into the empty site, and then has 1 C at 1.10 Å, while one other H atom moves 1.3 Å towards the site, and 3 atoms have between them formed 1 C–H bond of 1.10 Å and 1 C–C bond of 1.49 Å.", "It didn't settle on every site, so a lower one may have been missed.", "HSE06 often makes so wide a gap too narrow, by a few tenths of an eV or, in the widest, by over 2 eV, so levels may lie further from one edge or both than is given, and one just inside the true gap may be missed.", "The remaining notes are on the crystal's structure and ground state.", "The crystal's relaxation moved far from the starting structure.", "Its volume ends 10% smaller and its cell's b ends 9% shorter than in the measured structure from which it began. The calculation leaves out thermal and zero-point expansion."], "on_the_method": {"known_error": "This sort of defect wasn't checked systematically, but donors' levels deeper than 0.1 eV were 0.3 eV from measured ones on average, and anion vacancies' 0.5 eV."}}, "run_times": {"this_property": ["Our DFT code, r²SCAN single point, 2 runs (44 atoms): 10 s (96 k-points) and 11 s (36 k-points) on 16 vCPUs (AMD EPYC).", "Our DFT code, r²SCAN single point with band energies, 3 runs (44 atoms): from 11 s (48 k-points, bands at 4 k-points) to 17 s (36 k-points, bands at 69 k-points) on 16 vCPUs, summing to 40 s.", "Our DFT code, HSE06 single point with band energies (44 atoms, 36 k-points, bands at 3 k-points): 4.1 min on 32 vCPUs (Intel Xeon).", "Our DFT code, r²SCAN DFPT Γ-point phonons, permittivity and Born charges with their ground state (44 atoms, 36 k-points, further k-points of its own for the field's response): 2.9 min on 16 vCPUs (Intel Xeon).", "pydefect, finite-size charge corrections, 7 runs: 2 to 3 s each on 4 vCPUs (Intel Xeon), summing to 15 s.", "Its runs, timed or not, include those on the perfect crystal, and the semilocal search for the defect's structures."]}}